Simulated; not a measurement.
{"material": "amorphous B₂O₃ on monolayer MoS₂", "family": "amorphous insulators on monolayer channels", "design": {"channel": "MoS2", "host": "B", "guest": null, "share": 0.4, "nitrogen": 0}, "what": "one periodic stack of amorphous B₂O₃ and monolayer MoS₂, with two interfaces", "formula": "Mo12B58H8O91S24", "method": "A stack is periodic, with one perfect trigonal prismatic sheet of 12 formula units between the two faces of a film of the insulator. The film was melted and quenched alone by the learned potential PET-MAD, with every mass set to 25 u, and four hydrogens on each face, which extra anions balance (two H₂O in an oxide). Restraints kept it within 21 Å, the anions apart, and each hydrogen on an anion near its face. That potential, with D3's dispersion, laid the sheet on the film and set the stack's height. Then r²SCAN+rVV10 relaxed its atoms for up to about eight steps at Γ, and r²SCAN at one other k-point lined up the sheet and the film's middle by the potentials at their atoms. The insulator's edges are medians over 6 cells of the glass alone, which PET-MAD quenched and r²SCAN relaxed. They are from PBE0 with 1/ε∞ of exact exchange, in one snapshot of PET-MAD's zero-point and 300 K vibrations. The sheet is cut from the 2H crystal, as r²SCAN+rVV10 relaxes that. Its edges are the free sheet's in HSE06, each moved as spin–orbit coupling moves r²SCAN's. The code is our DFT code, but for the crystal, the spin–orbit shifts and the glass's ε∞, which are VASP's. VASP is version 6.6.1, in our patched build r9 for the channel, and its unpatched build for the permittivity. Stacks and cells of the glass are tested by their structures, with limits of our own, and those that fail are left out of the means. A stack fails if its film flew apart in the melt, if its film is polarised, if it holds a molecule of N₂, or if it partly crystallised. A cell of the glass fails for either of the last two reasons, and also counts as partly crystallised if neighbouring cations' bond-order vectors q₆ overlap by over 0.5 on average. One with a bond between two anions is also run in r²SCAN on 2×2×2 k-points, and fails unless it has a gap of at least 0.5 eV there. Any that fail several tests are counted under only one. The method's own check against measurements was made without these tests. A film counts as polarised if its ions' formal charges, such as −2 for O, add up to a dipole of over 15 e Å, or if its potential varies by over 1 eV with depth. That potential is r²SCAN's at the atoms, less the bulk glass's, averaged over each of six layers 3 Å deep, and without the part that the two surfaces share in the median of this design's films. In 2 of the 6 cells of the glass that count, the relaxation stopped with a force of over 0.1 eV/Å left. The largest is 0.24 eV/Å. In 1 of the 6 cells of the glass that count, the conduction edge passes over a different number of empty levels in the snapshot than at rest, so its shift with the vibrations is partly a change of level.", "check_against_measurements": {"summary": "This method failed its check, against 20 barriers for holes by photoemission on MoS₂ and WS₂ of one or more layers. A change of insulator was 1.31 eV off (root mean square), where 0.5 was allowed and predicting no change gives 1.28. The values were 1.0 eV off, and the worst, one each of TiO₂ and ZnO, 2.5 eV. Three changes of channel on silica were 0.95 eV off, against 0.57. Six conduction edges by internal photoemission were from 0.4 eV too low to 1.4 eV too high. These figures are from before hydrogen was tethered to the anions in the melt. The channel's gap, which the barrier for electrons subtracts, is unchecked, as are the density, the permittivity and the bonds.", "properties": {}}, "caveats": ["A stack has a gap if r²SCAN gives it over 0.3 eV at its one k-point. The others are averaged in, and the mean is unsound if they are the majority.", "By our own rule, a cell is partly crystallised if its cations' strongest Bragg peak is over half a perfect crystal's. Glassy ones have 0.15 to 0.4 of it, and some lie between.", "The hybrid's gaps of these glasses can miss those of real films by about 2 eV either way. Silica's is 9.9 eV against a measured 8.9 (Afanas'ev and Stesmans, 2000).", "The quick quench leaves defects in some films, such as molecules of water, or silicon with under four anions."], "caution": "Some of these results are doubtful; see the notes after them.", "this_stack": {"electron_barrier_ev": 3.288, "hole_barrier_ev": 5.007, "r2scan_gap_at_one_k_point_ev": 2.138}, "mean_of_all_stacks": {"electron_barrier_ev": 3.7, "hole_barrier_ev": 4.595, "percent_with_a_gap": 100.0}, "stacks_in_the_mean": "9 of 16", "partly_crystallised": false, "strongest_bragg_peak_of_the_cations": 0.133, "closest_pair_across_without_hydrogen": {"atoms": "S–O", "angstrom": 3.16}, "hydrogens_on_no_anion": 0, "oxygens_with_two_or_more_hydrogens": 0, "quench_ps": 14.7, "structure_from_learned_potential": {"lattice_angstrom": [[11.0, 0.0, 0.0], [-5.5, 9.526, 0.0], [0.0, 0.0, 27.519]], "sites_fractional": [["Mo", 0.1599, 0.6708, 0.0539], ["S", 0.8256, 0.3369, 0.9983], ["S", 0.8257, 0.3383, 0.1114], ["Mo", 0.3276, 0.0049, 0.0544], ["S", 0.9927, 0.6713, 0.9978], ["S", 0.9937, 0.6713, 0.1107], ["Mo", 0.1609, 0.1722, 0.0546], ["S", 0.8268, 0.8377, 0.9986], ["S", 0.8267, 0.8375, 0.1112], ["Mo", 0.3269, 0.5042, 0.0545], ["S", 0.9935, 0.1725, 0.9986], ["S", 0.9943, 0.1723, 0.1114], ["Mo", 0.4944, 0.8382, 0.0541], ["S", 0.1592, 0.5031, 0.9981], ["S", 0.1599, 0.5057, 0.1106], ["Mo", 0.4936, 0.3379, 0.0544], ["S", 0.1604, 0.005, 0.9981], ["S", 0.1607, 0.0053, 0.1108], ["Mo", 0.6602, 0.6708, 0.0545], ["S", 0.3271, 0.338, 0.9979], ["S", 0.3278, 0.3384, 0.1109], ["Mo", 0.8271, 0.0048, 0.0549], ["S", 0.4943, 0.6715, 0.9979], ["S", 0.494, 0.6717, 0.1107], ["Mo", 0.6598, 0.1714, 0.0549], ["S", 0.3274, 0.8382, 0.9977], ["S", 0.3271, 0.837, 0.1103], ["Mo", 0.8256, 0.504, 0.0544], ["S", 0.4943, 0.1715, 0.998], ["S", 0.4933, 0.172, 0.111], ["Mo", 0.9934, 0.838, 0.0546], ["S", 0.6596, 0.5046, 0.9979], ["S", 0.6593, 0.5045, 0.1109], ["Mo", 0.9926, 0.3381, 0.0549], ["S", 0.6619, 0.0063, 0.9984], ["S", 0.6598, 0.0047, 0.1112], ["B", 0.4331, 0.04, 0.377], ["O", 0.6848, 0.8898, 0.6937], ["B", 0.9659, 0.7349, 0.3129], ["O", 0.6577, 0.4104, 0.661], ["B", 0.8267, 0.3864, 0.7709], ["B", 0.5672, 0.0812, 0.7232], ["B", 0.305, 0.5638, 0.8607], ["O", 0.3398, 0.9722, 0.2105], ["O", 0.3999, 0.215, 0.8085], ["B", 0.0845, 0.8024, 0.6983], ["O", 0.1873, 0.3694, 0.4468], ["B", 0.8259, 0.5817, 0.4223], ["O", 0.0866, 0.5498, 0.7212], ["O", 0.9735, 0.9416, 0.448], ["B", 0.5793, 0.3724, 0.6192], ["B", 0.7429, 0.9453, 0.649], ["B", 0.723, 0.8134, 0.722], ["O", 0.394, 0.3238, 0.4952], ["B", 0.8606, 0.8103, 0.4423], ["O", 0.0545, 0.6393, 0.4806], ["O", 0.8339, 0.2615, 0.5906], ["O", 0.557, 0.1552, 0.364], ["B", 0.1086, 0.9989, 0.4307], ["O", 0.4041, 0.0296, 0.8499], ["O", 0.41, 0.3037, 0.4181], ["O", 0.1245, 0.7027, 0.582], ["B", 0.0424, 0.9606, 0.2729], ["O", 0.3003, 0.4965, 0.2049], ["O", 0.3513, 0.3874, 0.7815], ["O", 0.9251, 0.3465, 0.7617], ["O", 0.8012, 0.4809, 0.3894], ["O", 0.3707, 0.831, 0.5825], ["B", 0.1292, 0.2985, 0.6414], ["O", 0.5697, 0.382, 0.2284], ["O", 0.7447, 0.397, 0.7365], ["O", 0.7112, 0.0406, 0.631], ["O", 0.8749, 0.843, 0.8414], ["B", 0.1278, 0.2168, 0.2907], ["B", 0.8534, 0.9155, 0.8775], ["O", 0.8484, 0.148, 0.4918], ["B", 0.2714, 0.0399, 0.2257], ["O", 0.8922, 0.0312, 0.5546], ["B", 0.0557, 0.4265, 0.7424], ["O", 0.2654, 0.9801, 0.7789], ["O", 0.0998, 0.163, 0.6427], ["B", 0.1254, 0.5693, 0.4752], ["O", 0.0585, 0.6185, 0.8337], ["O", 0.966, 0.0183, 0.9015], ["B", 0.3162, 0.5347, 0.6127], ["B", 0.6413, 0.6426, 0.4859], ["O", 0.5051, 0.8666, 0.8988], ["O", 0.1348, 0.9555, 0.3881], ["O", 0.8122, 0.5465, 0.4712], ["O", 0.5519, 0.4688, 0.6002], ["O", 0.9646, 0.4902, 0.6214], ["O", 0.5029, 0.8623, 0.7852], ["O", 0.4854, 0.1966, 0.2885], ["B", 0.6061, 0.9962, 0.7974], ["O", 0.1931, 0.7795, 0.6911], ["O", 0.2094, 0.0998, 0.4598], ["B", 0.6015, 0.6027, 0.3101], ["B", 0.7383, 0.1211, 0.5905], ["O", 0.3423, 0.1835, 0.2246], ["B", 0.4708, 0.4049, 0.4548], ["O", 0.5893, 0.187, 0.6928], ["O", 0.1545, 0.2896, 0.2481], ["O", 0.1526, 0.3818, 0.7449], ["O", 0.0175, 0.3195, 0.6483], ["O", 0.4065, 0.9868, 0.423], ["B", 0.398, 0.1394, 0.591], ["B", 0.2642, 0.4289, 0.3343], ["O", 0.4302, 0.5905, 0.5828], ["B", 0.2046, 0.6736, 0.7129], ["O", 0.8749, 0.7219, 0.7718], ["O", 0.3258, 0.9642, 0.3444], ["O", 0.0444, 0.0744, 0.292], ["O", 0.3087, 0.4999, 0.2909], ["O", 0.0809, 0.2383, 0.5188], ["O", 0.2955, 0.1428, 0.6182], ["O", 0.1144, 0.9366, 0.7105], ["B", 0.4342, 0.8391, 0.7415], ["O", 0.2099, 0.5945, 0.4357], ["B", 0.2506, 0.7165, 0.5965], ["B", 0.2102, 0.0266, 0.7427], ["O", 0.7128, 0.3567, 0.3157], ["O", 0.9681, 0.4638, 0.8904], ["B", 0.6325, 0.9224, 0.877], ["B", 0.0997, 0.5719, 0.8745], ["O", 0.8621, 0.5979, 0.3115], ["B", 0.9225, 0.583, 0.5018], ["O", 0.4302, 0.581, 0.8742], ["B", 0.5284, 0.5533, 0.5716], ["B", 0.1558, 0.094, 0.6175], ["B", 0.9387, 0.356, 0.6204], ["O", 0.8348, 0.9101, 0.6286], ["O", 0.8637, 0.7161, 0.4094], ["O", 0.5657, 0.5424, 0.4507], ["O", 0.7223, 0.8809, 0.8938], ["O", 0.5468, 0.4917, 0.3326], ["O", 0.7392, 0.7082, 0.7028], ["O", 0.8165, 0.4258, 0.8177], ["B", 0.9957, 0.5844, 0.5851], ["B", 0.5849, 0.2379, 0.3238], ["O", 0.2388, 0.4991, 0.8184], ["B", 0.7919, 0.4799, 0.3398], ["B", 0.9308, 0.4973, 0.8454], ["O", 0.1017, 0.4619, 0.5073], ["B", 0.3564, 0.075, 0.8121], ["O", 0.4658, 0.9488, 0.7109], ["O", 0.9485, 0.6991, 0.6934], ["O", 0.37, 0.0388, 0.5573], ["O", 0.1787, 0.285, 0.3341], ["B", 0.3849, 0.9262, 0.5474], ["O", 0.3326, 0.7042, 0.7313], ["B", 0.9425, 0.137, 0.5214], ["O", 0.246, 0.1652, 0.7413], ["B", 0.1238, 0.356, 0.4911], ["O", 0.2625, 0.4015, 0.6303], ["O", 0.6595, 0.0653, 0.5492], ["B", 0.4779, 0.9899, 0.4636], ["O", 0.6377, 0.107, 0.7668], ["O", 0.0961, 0.7781, 0.3314], ["O", 0.9373, 0.8299, 0.2897], ["B", 0.2309, 0.4889, 0.419], ["B", 0.2555, 0.4297, 0.2479], ["O", 0.8974, 0.5603, 0.5498], ["O", 0.6743, 0.0209, 0.8404], ["B", 0.1871, 0.8991, 0.356], ["O", 0.1336, 0.9593, 0.24], ["B", 0.9295, 0.9746, 0.5919], ["B", 0.83, 0.8019, 0.7953], ["O", 0.659, 0.7203, 0.2859], ["O", 0.4032, 0.8998, 0.5004], ["B", 0.3336, 0.2577, 0.7758], ["O", 0.7544, 0.851, 0.7703], ["O", 0.0575, 0.979, 0.5923], ["O", 0.7482, 0.7728, 0.4717], ["B", 0.3245, 0.2257, 0.4573], ["O", 0.2508, 0.6095, 0.6223], ["B", 0.6662, 0.3298, 0.6966], ["O", 0.6152, 0.6225, 0.5336], ["O", 0.5328, 0.2442, 0.5978], ["O", 0.293, 0.5062, 0.3754], ["B", 0.709, 0.0949, 0.5026], ["O", 0.6206, 0.0728, 0.4648], ["B", 0.8503, 0.7024, 0.7224], ["B", 0.4709, 0.2576, 0.2473], ["O", 0.2299, 0.6069, 0.8898], ["B", 0.2501, 0.4247, 0.7808], ["H", 0.3745, 0.5921, 0.2085], ["H", 0.6534, 0.4227, 0.2482], ["H", 0.763, 0.7697, 0.2851], ["H", 0.2831, 0.8722, 0.2142], ["H", 0.4668, 0.6391, 0.9028], ["H", 0.0536, 0.0308, 0.8895], ["H", 0.4428, 0.8927, 0.8831], ["H", 0.4706, 0.1089, 0.8689]]}, "structure_after_r2scan": {"lattice_angstrom": [[11.0, 0.0, 0.0], [-5.5, 9.526, 0.0], [0.0, 0.0, 27.519]], "sites_fractional": [["Mo", 0.1755, 0.6721, 0.0514], ["S", 0.8415, 0.3384, 0.9955], ["S", 0.8423, 0.3396, 0.1091], ["Mo", 0.3425, 0.0054, 0.0523], ["S", 0.0084, 0.6725, 0.9951], ["S", 0.0096, 0.6722, 0.1087], ["Mo", 0.1755, 0.1727, 0.052], ["S", 0.8422, 0.8388, 0.9958], ["S", 0.8425, 0.8388, 0.1091], ["Mo", 0.3417, 0.5051, 0.052], ["S", 0.0083, 0.1729, 0.9956], ["S", 0.0093, 0.1729, 0.1091], ["Mo", 0.5092, 0.8391, 0.052], ["S", 0.175, 0.5046, 0.995], ["S", 0.1751, 0.506, 0.1084], ["Mo", 0.5086, 0.3389, 0.052], ["S", 0.1763, 0.0056, 0.9956], ["S", 0.1755, 0.0061, 0.1088], ["Mo", 0.6757, 0.6721, 0.0523], ["S", 0.3419, 0.3388, 0.9951], ["S", 0.3421, 0.3388, 0.1087], ["Mo", 0.8426, 0.0059, 0.0524], ["S", 0.5092, 0.6722, 0.9955], ["S", 0.5086, 0.672, 0.1087], ["Mo", 0.6755, 0.1725, 0.0526], ["S", 0.343, 0.8396, 0.9951], ["S", 0.3419, 0.8376, 0.1084], ["Mo", 0.8421, 0.5057, 0.052], ["S", 0.509, 0.1719, 0.9954], ["S", 0.5084, 0.1725, 0.1091], ["Mo", 0.009, 0.8389, 0.0522], ["S", 0.6754, 0.5057, 0.9953], ["S", 0.6754, 0.5053, 0.1088], ["Mo", 0.0085, 0.339, 0.0522], ["S", 0.6767, 0.007, 0.996], ["S", 0.6754, 0.0054, 0.1091], ["B", 0.42, 0.0434, 0.3794], ["O", 0.7125, 0.9142, 0.6999], ["B", 0.9503, 0.7348, 0.317], ["O", 0.644, 0.4258, 0.6669], ["B", 0.832, 0.3836, 0.7672], ["B", 0.5605, 0.085, 0.7186], ["B", 0.3085, 0.5793, 0.8553], ["O", 0.3116, 0.9534, 0.2114], ["O", 0.3779, 0.1806, 0.8209], ["B", 0.0765, 0.7797, 0.7038], ["O", 0.1764, 0.3742, 0.4472], ["B", 0.805, 0.5779, 0.4236], ["O", 0.1032, 0.5315, 0.7133], ["O", 0.9488, 0.9341, 0.4504], ["B", 0.5775, 0.4136, 0.6239], ["B", 0.762, 0.9625, 0.654], ["B", 0.7492, 0.8331, 0.7266], ["O", 0.3734, 0.3161, 0.4973], ["B", 0.8351, 0.8039, 0.4433], ["O", 0.031, 0.6352, 0.4789], ["O", 0.8114, 0.2478, 0.5885], ["O", 0.5464, 0.1555, 0.3663], ["B", 0.0849, 0.9926, 0.4339], ["O", 0.3953, 0.9953, 0.8567], ["O", 0.3841, 0.2899, 0.4202], ["O", 0.1062, 0.7013, 0.5811], ["B", 0.0233, 0.9588, 0.2767], ["O", 0.3279, 0.4918, 0.2061], ["O", 0.3284, 0.3534, 0.7954], ["O", 0.9261, 0.3405, 0.7558], ["O", 0.7843, 0.4769, 0.3914], ["O", 0.3445, 0.869, 0.589], ["B", 0.1305, 0.3013, 0.6407], ["O", 0.5514, 0.3691, 0.2285], ["O", 0.7433, 0.3908, 0.7349], ["O", 0.7035, 0.0293, 0.6309], ["O", 0.8909, 0.8347, 0.8455], ["B", 0.1146, 0.2188, 0.2904], ["B", 0.8989, 0.9369, 0.8767], ["O", 0.835, 0.127, 0.4905], ["B", 0.2503, 0.0248, 0.2293], ["O", 0.8958, 0.0322, 0.5565], ["B", 0.0609, 0.4128, 0.7397], ["O", 0.2662, 0.954, 0.7835], ["O", 0.1432, 0.1891, 0.654], ["B", 0.1062, 0.5695, 0.474], ["O", 0.0749, 0.6305, 0.8144], ["O", 0.0237, 0.0256, 0.8983], ["B", 0.3039, 0.5495, 0.6057], ["B", 0.6193, 0.6304, 0.4856], ["O", 0.5475, 0.8722, 0.8941], ["O", 0.1146, 0.9531, 0.3914], ["O", 0.7901, 0.5455, 0.4729], ["O", 0.547, 0.5159, 0.6132], ["O", 0.9757, 0.4758, 0.6159], ["O", 0.515, 0.8703, 0.7807], ["O", 0.4894, 0.1811, 0.2864], ["B", 0.6125, 0.0068, 0.7925], ["O", 0.1882, 0.7662, 0.6912], ["O", 0.1835, 0.0922, 0.4643], ["B", 0.5856, 0.5845, 0.3127], ["B", 0.7254, 0.1047, 0.5895], ["O", 0.3266, 0.1681, 0.2298], ["B", 0.4463, 0.394, 0.456], ["O", 0.5785, 0.1911, 0.6882], ["O", 0.1559, 0.292, 0.2478], ["O", 0.1497, 0.36, 0.7477], ["O", 0.9964, 0.2807, 0.6402], ["O", 0.3926, 0.9919, 0.4259], ["B", 0.4251, 0.1794, 0.5897], ["B", 0.254, 0.4292, 0.3347], ["O", 0.4086, 0.5924, 0.5715], ["B", 0.2125, 0.664, 0.7098], ["O", 0.8572, 0.6957, 0.777], ["O", 0.3099, 0.9703, 0.3478], ["O", 0.0258, 0.0768, 0.2918], ["O", 0.3161, 0.497, 0.2921], ["O", 0.0687, 0.2434, 0.519], ["O", 0.3209, 0.1504, 0.6228], ["O", 0.1012, 0.9097, 0.7195], ["B", 0.4411, 0.8423, 0.7378], ["O", 0.1911, 0.5954, 0.4345], ["B", 0.2385, 0.7374, 0.5973], ["B", 0.198, 0.9983, 0.7518], ["O", 0.7085, 0.3526, 0.3171], ["O", 0.9912, 0.5399, 0.8846], ["B", 0.6734, 0.9517, 0.8715], ["B", 0.1211, 0.6203, 0.8611], ["O", 0.8495, 0.5967, 0.3142], ["B", 0.9013, 0.5752, 0.5021], ["O", 0.4325, 0.5949, 0.869], ["B", 0.5167, 0.5643, 0.5721], ["B", 0.1846, 0.1171, 0.6237], ["B", 0.9276, 0.3359, 0.6151], ["O", 0.869, 0.9456, 0.636], ["O", 0.8398, 0.7112, 0.4101], ["O", 0.5391, 0.532, 0.4506], ["O", 0.7855, 0.9467, 0.8895], ["O", 0.5427, 0.4766, 0.3366], ["O", 0.7579, 0.7263, 0.7047], ["O", 0.8318, 0.4298, 0.8138], ["B", 0.9875, 0.5722, 0.5827], ["B", 0.5813, 0.2316, 0.3239], ["O", 0.2252, 0.4862, 0.82], ["B", 0.7789, 0.4764, 0.3415], ["B", 0.9479, 0.5275, 0.8359], ["O", 0.0848, 0.4639, 0.5066], ["B", 0.3474, 0.0437, 0.8199], ["O", 0.4664, 0.9496, 0.7064], ["O", 0.9418, 0.6726, 0.7007], ["O", 0.4164, 0.0918, 0.5532], ["O", 0.1584, 0.2877, 0.3344], ["B", 0.3796, 0.9545, 0.5494], ["O", 0.3427, 0.7051, 0.7287], ["B", 0.9354, 0.1321, 0.5213], ["O", 0.2206, 0.1321, 0.7549], ["B", 0.1105, 0.3599, 0.491], ["O", 0.2472, 0.4174, 0.6239], ["O", 0.6485, 0.0408, 0.5487], ["B", 0.4609, 0.9819, 0.4654], ["O", 0.6301, 0.1149, 0.7625], ["O", 0.0815, 0.7788, 0.3349], ["O", 0.9191, 0.8314, 0.2964], ["B", 0.2173, 0.4921, 0.4186], ["B", 0.2679, 0.4278, 0.2483], ["O", 0.8818, 0.5438, 0.55], ["O", 0.6905, 0.0393, 0.8333], ["B", 0.171, 0.9006, 0.3592], ["O", 0.1135, 0.9496, 0.2455], ["B", 0.9507, 0.9993, 0.5956], ["B", 0.8392, 0.796, 0.8001], ["O", 0.6355, 0.7003, 0.2875], ["O", 0.3805, 0.9041, 0.504], ["B", 0.3093, 0.2236, 0.7894], ["O", 0.7825, 0.8646, 0.775], ["O", 0.0837, 0.0169, 0.5942], ["O", 0.7198, 0.7638, 0.4715], ["B", 0.3016, 0.2156, 0.4604], ["O", 0.2592, 0.6382, 0.6202], ["B", 0.6568, 0.3334, 0.6963], ["O", 0.6037, 0.6013, 0.5334], ["O", 0.5453, 0.3052, 0.5924], ["O", 0.2804, 0.5093, 0.3752], ["B", 0.695, 0.0683, 0.5016], ["O", 0.6038, 0.0409, 0.4643], ["B", 0.846, 0.6898, 0.7272], ["B", 0.4607, 0.2419, 0.2478], ["O", 0.2514, 0.6549, 0.8764], ["B", 0.2363, 0.3999, 0.787], ["H", 0.4078, 0.5843, 0.2107], ["H", 0.6407, 0.4111, 0.2449], ["H", 0.7388, 0.7591, 0.2884], ["H", 0.2506, 0.8534, 0.212], ["H", 0.4868, 0.683, 0.8864], ["H", 0.0947, 0.0008, 0.8924], ["H", 0.4709, 0.8813, 0.8805], ["H", 0.4469, 0.0694, 0.88]]}, "definitions": "The barrier for holes is the channel's valence edge less the insulator's, and that for electrons is the insulator's conduction edge less the channel's. By our own rule, the glass's valence edge passes over one filled level for every 20 anions, which in oxides usually puts it 0.2 to 0.7 eV under the highest, and with nitrogen can put it further. Its conduction edge passes over up to as many empty levels that are spread over fewer than ten atoms.", "notes_on_the_results": {"caveats": ["The barriers rest on the dipoles of the film's faces, which the potential and the assumed amount of hydrogen set, and the standard errors leave that out. The potential feels no long-range field, and nothing keeps a film unpolarised. So a stack's barriers are for the film's middle, between faces whose own can differ by up to 1 eV in the stacks that count. An insulator that is grown on a sheet may meet it quite differently, and its screening of the sheet's gap isn't included."]}, "run_times": ["r²SCAN and HSE06 on the channel in our DFT code, 2 runs (3 to 12 atoms): 8 to 30 s each on 16 vCPUs (AMD EPYC, Intel Xeon).", "melt, quench and vibrations of the glass with PET-MAD, 6 runs (130 atoms): 1,594 to 1,760 s each on 4 vCPUs (Intel Xeon).", "r²SCAN relaxation of the glass in our DFT code, 6 runs (130 atoms): 505 to 1,236 s each on 16 vCPUs (AMD EPYC, Intel Xeon).", "levels of the glass in our DFT code, once with HSE06 and twice with dielectric-dependent PBE0, 6 runs (130 atoms): 222 to 370 s each on 16 vCPUs (AMD EPYC, Intel Xeon).", "melt and quench of the film with PET-MAD, 16 runs (157 atoms): 2,784 to 7,481 s each on 4 vCPUs (AMD EPYC).", "relaxation of the sheet on the film with PET-MAD and D3, 16 runs (193 atoms): 458 to 1,107 s each on 4 vCPUs (AMD EPYC, Intel Xeon).", "r²SCAN+rVV10 relaxation of the stack in our DFT code, 16 runs (193 atoms): 52 to 157 s each on 16 vCPUs (AMD EPYC, Intel Xeon)."]}